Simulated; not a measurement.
{"formula": "YZn10Al2", "space_group": "Fmmm", "property": "electric field gradients and quadrupole couplings", "method": {"name": "r²SCAN", "program": "dft", "known_error": "In our tests on 74 crystals, 83 quadrupole couplings of various elements lay typically 10% from the measured ones, and within 25% four times in five, though small ones can be far off."}, "notes": ["The gradients are for atoms at rest. Vzz is the tensor's principal value of largest size. A coupling is the size of eQVzz/h, for the isotope's tabulated quadrupole moment Q (Stone, IAEA, INDC(NDS)-0833, 2021). A site's number counts its element's sites in the structure's order."], "caution": "Some of these results are doubtful; see the notes after them.", "structure": {"cell": {"a": 5.297, "b": 12.32, "c": 12.338}, "sites": [["Y", "4a", 0, 0, 0], ["Zn", "8d", 0.25, 0, 0.25], ["Zn", "16m", 0, 0.1082, 0.389], ["Zn", "16m", 0, 0.1767, 0.178], ["Al", "8e", 0.25, 0.25, 0]], "relaxed_in": "r²SCAN", "starting_structure": "a calculated one from the Alexandria database"}, "values": {"sites": {"Y": {"Vzz_1e21_V_per_m2": 1.52, "asymmetry": 0.25}, "Zn1": {"Vzz_1e21_V_per_m2": -1.31, "asymmetry": 0.0, "isotope": "67Zn", "quadrupole_coupling_size_MHz": 3.86, "highest_NQR_line_MHz": 1.16}, "Zn2": {"Vzz_1e21_V_per_m2": 1.42, "asymmetry": 0.4, "isotope": "67Zn", "quadrupole_coupling_size_MHz": 4.2, "highest_NQR_line_MHz": 1.22}, "Zn3": {"Vzz_1e21_V_per_m2": 4.39, "asymmetry": 0.64, "isotope": "67Zn", "quadrupole_coupling_size_MHz": 12.9, "highest_NQR_line_MHz": 3.64}, "Al": {"Vzz_1e21_V_per_m2": -0.53, "asymmetry": 0.85, "Vzz_axis": "at 38° to its shortest bond (to Zn)", "isotope": "27Al", "quadrupole_coupling_size_MHz": 1.89, "highest_NQR_line_MHz": 0.512}}}, "ground_state": {"method": "r²SCAN", "program": "dft", "energy_above_hull_meV_per_atom": 24, "magnetic_order": "none"}, "notes_on_the_results": {"notes": ["At Al, a coarser mesh of k-points changes the gradient by 5%.", "By Löwdin's projections, Al's p orbital along the axis of Vzz holds 1.15 electrons, and the two across it 1.03 each on average. These counts move charge from anions to cations, so they compare only between sites with like neighbours, and to about 0.03 electron. In our tests an imbalance of under 0.2 electron followed the gradient poorly.", "At Y, Zn1, Zn2 and Zn3, a coarser mesh of k-points may change the gradient by up to a quarter, or by 0.04 × 10²¹ V/m² where it is small.", "Where the asymmetry is near 1, Vzz's sign and axis say little.", "The remaining notes are on the crystal's structure and ground state.", "The crystal's relaxation began in space group C2/m with 13 atoms in the primitive cell, and ended within 0.03 Å of the higher symmetry of space group Fmmm."]}, "run_times": {"this_property": ["r²SCAN single point with electric field gradients, 2 runs (13 atoms): 13 s (450 k-points) and 25 s (960 k-points) on 16 vCPUs (AMD EPYC).", "r²SCAN single point (13 atoms, 450 k-points): 22 s on 16 vCPUs (AMD EPYC).", "Together these used 16 vCPU-minutes."]}}